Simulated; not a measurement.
{"material": "amorphous La₂O₃", "defect": "Ce in place of La", "method": "These results are calculated by density functional theory, in the hybrid HSE06 unless a key names another functional. The film is modelled by 6 periodic cells, with no surface, which were chosen from 9 for a low energy and a wide gap. First the learned potential PET-MAD-S 1.6 quenched them from the melt at about 400 K/ps, with springs to keep hot anions from pairing. r²SCAN then aged each by keeping whichever of over 100 local disturbances lowered it, and r²SCAN+rVV10 relaxed it to zero stress. Plain r²SCAN then relaxed its atoms once more. Each site is a random La atom of a cell. The film only relaxes about the defect, and isn't melted or annealed with it, so an impurity that was there during growth may be bonded otherwise. Our plane-wave PAW DFT code relaxed each charge at fixed volume and spin, first in r²SCAN (500 eV) from distorted starts and from the neighbouring charges' structures, and then in HSE06 (450 eV) from the best of those, at Γ. Spin–orbit coupling and zero-point motion are left out. Charged cells have Kumagai and Oba's correction, and vertical levels that of Gake et al., both in our own code, with the film's dielectric constants from perturbation theory in r²SCAN, at Γ in one to three of its cells.", "known_error": "In our tests, mostly on vacancies, H and main-group guests in oxides and nitrides, a site's thermodynamic level in HSE06 moved by 0.05 eV in VASP at the same structures (root mean square), by 0.2 in a cell four times as large, and by 0.2 with 60% more starts, which moved a mean of six sites by 0.1. Most hardly moved, and a few by 1 eV or more. Those starts moved HSE06's vertical levels by 0.4 eV, and formation energies in both HSE06 and r²SCAN by 0.2, apart from two sites in Si₃N₄. Where we compared them, HSE06's gaps of such cells lay from about 1.5 eV under measured ones (SiO₂ and AlN) to about 1 over (Nb₂O₅), so whether a level near an edge is in a real film's gap isn't settled.", "check_against_measurements": "In HSE06, eleven vertical levels in amorphous oxides were 0.9 eV from measured absorption, photoemission and detrapping energies (root mean square), which misses our bar of 0.6, though an absorption also has the attraction that these leave out. The error in a change was 1.2 eV, against 2.1 for predicting none. HSE06's thermodynamic levels in two silicate glasses failed against redox potentials in melts: under 80% of pairs were in order, and changes were worse than predicting none. A melt compensates each charge and these cells don't, and the errors follow the defect's charge, by about 1 eV for each unit.", "definitions": "A level is the Fermi level at which two relaxed charges are equal in energy, whatever barrier lies between them. A vertical level keeps the atoms of its first charge, and has no attraction between electron and hole. Each method's edges are its own highest filled and lowest empty levels of the same cell with nothing added. They can be tail states, and they and the film's own traps can lie on the miscoordinated atoms that a fast quench leaves. U is the level at which a charge gains an electron less that at which it loses one. It is given only at sites where every carrier is on or beside the defect, and the spin on the Ce changes in both steps with no bond between anions made or broken, so its mean needn't be the difference of the mean levels. A carrier counts as spread if under about half of it lies in a sphere of 15 atoms' volume. So small a cell can't hold a shallow, hydrogen-like state. A state with no unpaired electron is spin-restricted. Each method has its own state of each charge, which is the lowest that it found, except that one with a spread carrier has to be 0.7 eV lower to count, and one with a carrier trapped elsewhere 0.5 eV. Charges that weren't tried can be lower, as the film itself can trap further carriers. A bond is any contact within 0.45 Å of the covalent radii's sum that no third atom bridges at over 80°. Formation energies have the Fermi level at the method's own valence edge, and exchange atoms with fcc Ce and double hcp La. They leave out what the glass itself gained, where undoing the defect shows a gain. If the Ce held all the change, its formal valence would be the charge plus 3. An atom's spin or share is that in its Voronoi cell.", "charges_tried": ["+1", "0", "−1"], "site": "2 of 6", "place_angstrom": [4.99, 11.0, 5.89], "bonds_of_the_La_that_was_there_in_r2scan": "O at 2.35, O at 2.37, O at 2.40, O at 2.42, O at 2.44, O at 2.48 Å", "the_host_cells_atoms_by_number_of_bonds_in_r2scan": {"La": {"5": 3, "6": 22, "7": 17}, "O": {"3": 2, "4": 45, "5": 16}}, "structure_before_relaxing_made_from_the_r2scan_host": {"lattice_angstrom": [[12.335, 0.01, 0.877], [-0.002, 11.913, -0.196], [0.878, -0.191, 12.396]], "positions_angstrom": {"La1": [11.72, 5.11, 2.46], "La2": [-0.55, 11.29, 6.89], "La3": [0.9, 1.71, 1.1], "La4": [11.91, 8.24, 10.0], "La5": [2.47, 1.95, 6.88], "La6": [9.35, 4.81, 5.57], "La7": [5.28, 7.83, 4.28], "La8": [2.35, 6.82, 10.93], "La9": [1.89, 8.21, 2.51], "La10": [5.73, 7.85, 12.79], "La11": [8.53, 6.84, 8.87], "La12": [2.26, 8.27, 6.53], "La13": [7.99, 1.18, 5.45], "La14": [11.58, 1.24, 11.37], "La15": [8.39, 9.95, 6.96], "La16": [6.01, 4.24, 5.28], "La17": [12.45, 4.73, 8.74], "La18": [10.78, 10.87, 4.15], "La19": [6.68, 4.96, 1.93], "La20": [8.9, 7.6, 3.57], "La21": [12.09, 2.6, 5.4], "La22": [7.6, 1.67, 12.26], "La23": [9.28, 2.29, 2.24], "La24": [8.81, 10.61, 10.52], "La25": [4.78, 1.64, 3.23], "La26": [5.71, 0.94, 9.25], "La27": [4.18, 5.23, 8.03], "La28": [11.47, 10.15, 0.89], "La29": [1.86, 11.37, 3.78], "La30": [7.36, 10.86, 2.18], "La31": [6.46, 4.61, 10.71], "La32": [4.02, 11.33, 0.02], "La33": [5.31, 8.68, 8.92], "La34": [8.42, 8.11, 0.33], "La35": [2.36, 10.85, 9.66], "La36": [3.16, 4.82, 1.18], "La37": [2.68, 2.66, 10.33], "La38": [10.42, 4.86, 11.69], "La39": [9.26, 2.66, 8.71], "La40": [11.43, 7.8, 6.16], "La41": [2.6, 4.99, 4.57], "O42": [13.7, 0.99, 9.83], "O43": [10.68, 9.62, 11.58], "O44": [9.04, 0.3, 3.48], "O45": [5.75, 0.48, 1.49], "O46": [4.12, 3.51, 6.28], "O47": [9.9, 0.02, 6.37], "O48": [3.83, 12.54, 10.68], "O49": [4.22, 10.81, 8.15], "O50": [10.41, 9.34, 8.23], "O51": [6.82, 8.51, 2.63], "O52": [7.16, 2.91, 3.63], "O53": [9.44, 6.22, 1.58], "O54": [1.07, 9.84, 7.94], "O55": [4.53, 5.93, 11.65], "O56": [6.68, -0.18, 10.95], "O57": [13.6, 3.72, 6.82], "O58": [6.92, 11.98, 7.09], "O59": [12.28, 0.83, 3.84], "O60": [8.77, 4.7, 9.81], "O61": [4.46, 9.42, 14.0], "O62": [2.85, 0.79, 2.04], "O63": [1.49, 7.08, 4.57], "O64": [8.97, 3.46, 13.06], "O65": [13.6, 8.9, 11.7], "O66": [9.36, 6.72, 6.78], "O67": [0.82, 0.82, 5.74], "O68": [2.44, 3.52, 12.39], "O69": [7.61, 9.08, 9.07], "O70": [3.99, 6.8, 2.36], "O71": [4.2, 6.32, 5.82], "O72": [7.81, 3.28, 6.62], "O73": [9.55, 9.46, 2.18], "O74": [2.21, 4.11, 8.59], "O75": [9.97, 7.04, 10.69], "O76": [10.15, 0.45, 9.63], "O77": [0.04, 12.14, -0.8], "O78": [4.74, 3.26, 9.47], "O79": [6.17, 6.3, 8.95], "O80": [8.75, 0.69, 0.34], "O81": [6.63, 6.41, 0.06], "O82": [4.5, 4.07, 3.35], "O83": [7.11, 6.02, 4.21], "O84": [11.06, 3.02, 0.91], "O85": [7.36, 2.37, 10.06], "O86": [0.24, 6.95, 7.19], "O87": [5.2, 3.7, 0.49], "O88": [6.73, 9.67, 0.01], "O89": [1.15, 6.62, 0.94], "O90": [3.41, 9.48, 4.81], "O91": [10.41, 3.51, 3.92], "O92": [3.61, 9.33, -1.38], "O93": [6.29, -0.03, 4.3], "O94": [11.18, 3.22, 10.17], "O95": [3.25, 7.37, 8.6], "O96": [12.62, 5.98, 11.01], "O97": [12.51, -1.95, 6.03], "O98": [9.59, 9.13, 5.15], "O99": [1.11, 3.88, 2.87], "O100": [6.24, 9.04, 6.2], "O101": [10.73, 3.74, 7.1], "O102": [12.7, 9.93, 2.89], "O103": [10.87, 6.38, 4.28], "O104": [3.54, 0.73, 5.07], "Ce105": [4.99, 11.0, 5.89]}}, "gap_in_hse06_ev": 4.82, "gap_in_r2scan_ev": 3.8, "levels": [{"charges": "+1/0", "above_valence_edge_in_hse06_ev": 2.92, "below_conduction_edge_in_hse06_ev": 1.9, "above_valence_edge_in_r2scan_ev": 2.55}, {"charges": "0/−1", "above_valence_edge_in_hse06_ev": 4.05, "below_conduction_edge_in_hse06_ev": 0.78, "above_valence_edge_in_r2scan_ev": 3.37, "notes_on_hse06": ["Here a carrier lies mainly on the film's atoms beyond the defect's first neighbours at charge −1, in a trap that the film has anyway or that the defect made."]}], "vertical_levels": [{"from_charge": "+1", "to_charge": "0", "above_valence_edge_in_hse06_ev": 4.18, "below_conduction_edge_in_hse06_ev": 0.64}, {"from_charge": "0", "to_charge": "+1", "above_valence_edge_in_hse06_ev": 1.62, "below_conduction_edge_in_hse06_ev": 3.2}], "states_in_hse06": [{"charge": "+1", "unpaired_electrons": 0, "lowest_of_the_charges_tried_at_fermi_levels": "below 2.92 eV", "formation_energy_in_r2scan_ev": -2.66, "correction_included_in_hse06_ev": 0.06, "bonds_of_the_added_Ce": "O at 2.16, O at 2.23, O at 2.25, O at 2.26, O at 2.28, O at 2.31 Å", "unpaired_electrons_tried_in_either_method": [0], "starts": {"HSE06": 1, "r²SCAN": 6}, "largest_force_ev_per_angstrom": 0.019, "relaxed_positions_of_atoms_that_moved_over_0.15_angstrom": {"O49": [4.18, 10.73, 7.96], "O58": [6.77, 11.94, 7.0], "O68": [2.52, 3.36, 12.41], "O90": [3.51, 9.57, 4.88], "O93": [6.21, -0.16, 4.36], "O104": [3.62, 0.63, 5.21]}}, {"charge": "0", "unpaired_electrons": 1, "carriers": "on or beside the defect", "lowest_of_the_charges_tried_at_fermi_levels": "above 2.92 eV and below 4.05 eV", "formation_energy_in_r2scan_ev": -0.11, "bonds_of_the_added_Ce": "O at 2.31, O at 2.35, O at 2.36, O at 2.40, O at 2.40, O at 2.44 Å", "atoms_with_most_spin": [{"atom": "Ce105", "spin": 0.99}], "unpaired_electrons_tried_in_either_method": [1], "starts": {"HSE06": 1, "r²SCAN": 8}, "largest_force_ev_per_angstrom": 0.054}, {"charge": "−1", "unpaired_electrons": 2, "carriers": "some trapped elsewhere in the film", "lowest_of_the_charges_tried_at_fermi_levels": "above 4.05 eV", "formation_energy_in_r2scan_ev": 3.26, "correction_included_in_hse06_ev": 0.06, "bonds_of_the_added_Ce": "O at 2.35, O at 2.39, O at 2.40, O at 2.41, O at 2.44, O at 2.46 Å", "atoms_with_most_spin": [{"atom": "Ce105", "spin": 1.13}, {"atom": "La5", "spin": 0.24, "from_the_added_atom_angstrom": 3.8, "bonds": "O at 2.31, O at 2.37, O at 2.40, O at 2.41, O at 2.65, O at 2.67 Å"}, {"atom": "La26", "spin": 0.21, "from_the_added_atom_angstrom": 3.8, "bonds": "O at 2.29, O at 2.30, O at 2.41, O at 2.46, O at 2.51 Å"}], "unpaired_electrons_tried_in_either_method": [2], "starts": {"HSE06": 2, "r²SCAN": 13}, "largest_force_ev_per_angstrom": 0.042, "relaxed_positions_of_atoms_that_moved_over_0.15_angstrom": {"La26": [5.84, 1.04, 9.21], "La33": [5.28, 8.5, 8.94], "La35": [2.36, 10.82, 9.49], "La37": [2.77, 2.51, 10.24], "O48": [3.94, 12.39, 10.48], "O49": [3.85, 9.96, 7.81], "O50": [10.32, 9.42, 8.36], "O68": [2.6, 3.36, 12.29], "O95": [3.2, 7.14, 8.66], "O100": [6.31, 9.08, 6.01]}}]}